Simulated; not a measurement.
{"formula": "LaMg3Pd2", "space_group": "P6/mmm", "property": "Bader charges", "method": {"name": "r²SCAN, with Bader's analysis of the density", "program": "our DFT code", "known_error": "In our tests on over 100 crystals, our DFT code's and VASP's mean charges of an element differed by 0.01 e in the median, and by about 0.3 e at most, in perchlorates, where our DFT code's match a calculation with all the electrons."}, "notes": ["A Bader charge is not an oxidation state: in a salt it's usually smaller, and in an alloy it also counts how the atoms share the space.", "Our own script averages the atoms' charges, and gives any maximum of the density on a bond between two like atoms of a non-metal or metalloid to those atoms.", "Electrons between the atoms, as in an electride, count as an atom's unless the density has a maximum there."], "caution": "The crystal's structure or ground state is in some doubt; see the notes after the results.", "structure": {"cell": {"a": 5.85, "c": 4.309}, "sites": [["La", "1a", 0, 0, 0], ["Mg", "3g", 0.5, 0, 0.5], ["Pd", "2c", "1/3", "2/3", 0]], "relaxed_in": "r²SCAN", "starting_structure": "a calculated one from the Alexandria database"}, "values": {"mean_charges_e": {"La": 1.27, "Mg": 1.29, "Pd": -2.57}, "mean_basin_volumes_Å3": {"La": 27.1, "Mg": 8.9, "Pd": 37.0}}, "ground_state": {"method": "r²SCAN", "program": "our DFT code", "energy_above_hull_meV_per_atom": 50, "magnetic_order": "ferromagnetic"}, "notes_on_the_results": {"notes": ["The remaining notes are on the crystal's structure and ground state.", "Another structure of this formula, one from Alexandria in space group P6/mmm too but with its atoms arranged differently, lies 29 meV per atom below the crystal.", "DFT often gives a metal weak moments that the real one lacks, so this one's may not be real."]}, "run_times": {"this_property": ["Our DFT code, r²SCAN single point with Bader charges (6 atoms, 972 k-points, spin-polarised): 96 s on 4 vCPUs (Intel Xeon)."]}}